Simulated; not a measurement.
{"formula": "Na2HgNiF6", "space_group": "P2_1/c", "property": "relaxed structure and formation energy", "method": {"name": "r²SCAN+U (U = 2.4 eV on Ni)", "program": "dft", "known_error": "On oxides and halides with a U in our tests, it missed measured formation enthalpies by 0.03 eV per atom and volumes by 1% on average. Its competing phases and elements may have used any of our builds. Put on one zero, their energies agreed within 0.13 meV per atom in nine of ten, but about one magnetic run in fifty ended in another state."}, "notes": ["A learned potential took the relaxation's first steps, and DFT finished it. No distortion of lower symmetry was looked for, except any that an order of spins or orbitals brings, so the crystal may be unstable against one.", "The values with spin–orbit coupling rest on a further run, with no atom moved and the spins started along c. All the others leave it out.", "The hull is built from a list of measured and predicted phases of these elements, in the same method. Most of those were relaxed by a learned potential and then loosely by DFT, which in a few left the potential's cell as it was.", "The energies of the metals with a U, and of O₂, F₂ and Cl₂, each have a shift that is fitted to measured formation enthalpies.", "In our tests on fluorides of Cr and Co, the method favoured the metal's higher valence by about 0.2 eV per metal atom, which bears on the energy above the hull.", "A label such as F1 counts that element's sites, in the structure's order.", "The formation energy is relative to bcc Na, solid Hg, Ni's fitted energy and F₂'s fitted energy.", "Its gap is called direct or indirect in the zone of the magnetic cell, which is twice as large as the crystal's primitive cell and folds its bands.", "In our tests on five chlorides and bromides, the gap in r²SCAN with a U was up to 1.5 eV too narrow. We have tested no fluoride, whose gap may be several eV too narrow.", "r²SCAN+U can choose the wrong magnetic order, or give one to a crystal that really has none."], "structure": {"cell": {"a": 5.507, "b": 5.851, "c": 9.783, "beta": 124.99}, "sites": [["Na", "4e", 0.2493, 0.0568, 0.7357], ["Hg", "2a", 0, 0, 0], ["Ni", "2d", 0.5, 0, 0.5], ["F", "4e", 0.1434, 0.0797, 0.2717], ["F", "4e", 0.2428, 0.6711, 0.0473], ["F", "4e", 0.4211, 0.217, 0.0876]], "relaxed_in": "r²SCAN+U (U = 2.4 eV on Ni)", "before_relaxation": {"source": "a calculated one from the Alexandria database", "space_group": "P2_1/c", "cell": {"a": 5.621, "b": 5.891, "c": 9.932, "beta": 124.42}, "sites": [["Na", "4e", 0.2589, 0.0581, 0.7442], ["Hg", "2a", 0, 0, 0], ["Ni", "2d", 0.5, 0, 0.5], ["F", "4e", 0.144, 0.0706, 0.2723], ["F", "4e", 0.2603, 0.6739, 0.0577], ["F", "4e", 0.4136, 0.2133, 0.0801]]}}, "values": {"formation_energy_eV_per_atom": -2.362, "energy_above_hull_meV_per_atom": 24, "band_gap_eV": 2.54, "gap_is_direct": true, "least_direct_gap_eV": 2.54, "density_g_per_cm3": 5.39, "volume_Å3_per_atom": 12.91, "magnetic_order": "antiferromagnetic", "kind_of_order_is_decided_in_this_method": true, "net_moment_μB_per_formula_unit": 0.0, "formation_energy_with_spin_orbit_eV_per_atom": -2.356, "band_gap_with_spin_orbit_eV": 2.48, "dimensions_of_bonding": 3, "is_polar": false, "nearest_neighbours_Å": {"Ni–F": 1.99, "Hg–F": 2.24, "Na–F": 2.26}, "neighbours": {"Na": "7 F at 2.26 to 2.84 Å [1 more F at 3.14 Å]", "Hg": "6 F (2 at 2.24, 2 at 2.33 and 2 at 2.34 Å) [HgF₆ octahedron, angles 81 to 99°]", "Ni": "6 F (2 at 1.99, 2 at 2.01 and 2 at 2.02 Å) [NiF₆ octahedron]", "F1": "1 Ni at 2.01 Å, 2 Na at 2.27 and 2.29 Å and 1 Hg at 2.34 Å", "F2": "1 Ni at 1.99 Å, 1 Hg at 2.24 Å and 3 Na (1 at 2.26, 1 at 2.62 and 1 at 2.84 Å)", "F3": "1 Ni at 2.02 Å, 2 Na at 2.29 and 2.51 Å and 1 Hg at 2.33 Å"}, "shortest_distances_of_other_pairs_Å": {"Na–Hg": 3.21, "Na–Ni": 3.31, "Na–Na": 3.84}, "lowest_mixture_of_other_formulas": [{"formula": "NaNiF3", "space_group": "Pnma", "share_of_atoms": 0.4, "formation_energy_eV_per_atom": -2.61, "structure_is_from": "the Materials Project"}, {"formula": "HgF2", "space_group": "Fm-3m", "share_of_atoms": 0.3, "formation_energy_eV_per_atom": -1.628, "structure_is_from": "the Materials Project"}, {"formula": "Na6NiF8", "space_group": "Fm-3m", "share_of_atoms": 0.3, "formation_energy_eV_per_atom": -2.846, "structure_is_from": "Alexandria"}], "energy_above_that_mixture_meV_per_atom": 24}, "notes_on_the_results": {"notes": ["Through its 7 F, Na shares a face with 1 Hg, edges with 3 Na, 1 Hg and 3 Ni, and corners with 4 Na, 2 Hg and 1 Ni. Through its 6 F, Hg shares faces with 2 Na, edges with 2 Na, and corners with 4 Na and 6 Ni. Through its 6 F, Ni shares edges with 6 Na, and corners with 2 Na and 6 Hg.", "Another structure of this formula, one from the Materials Project in space group Fm-3m, lies 146 meV per atom above the crystal.", "Occupations of the d shells' natural orbitals, out of 1 for each spin, with U = 2.4 eV on Ni: Ni, majority 1.00 × 3, 0.99 × 2 and minority 1.00 × 3, 0.10 × 2."]}, "run_times": {"relaxation_and_ground_state": ["The learned potential PET-OMat, first guess at the structure, which DFT may not use (20 atoms): 6 s on 4 vCPUs (AMD EPYC).", "r²SCAN+U single point, 5 runs (20 atoms): from 14 s (36 k-points, light settings) to 32 s (36 k-points, spin-polarised) on 4 vCPUs (Intel Xeon), summing to 1.8 min.", "r²SCAN+U single point, 10 runs (spin-polarised): from 5 s (20 atoms, 36 k-points, light settings) to 68 s (40 atoms, 96 k-points) on 16 vCPUs (Intel Xeon), summing to 3.7 min.", "r²SCAN+U relaxation (20 atoms, 36 k-points, spin-polarised, 7 steps): 29 s on 16 vCPUs (Intel Xeon).", "r²SCAN+U single point with band energies, 3 runs (40 atoms, spin-polarised): from 44 s (18 k-points, bands at 11 k-points) to 2.2 min (96 k-points, bands at 96 k-points) on 16 vCPUs (Intel Xeon), summing to 4.8 min.", "r²SCAN+U+SOC single point with band energies (40 atoms, 18 k-points, bands at 11 k-points): 2.6 min on 16 vCPUs (Intel Xeon).", "Together these used 3.2 vCPU-hours."]}}